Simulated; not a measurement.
{"formula": "K2SnP2", "space_group": "Ibam", "property": "spin–orbit splittings at the band edges", "method": {"name": "r²SCAN with spin–orbit coupling", "program": "dft", "known_error": "In our tests on 11 semiconductors with no atom heavier than tellurium, r²SCAN's split-off energies were typically 5% under the measured ones (in Carrier and Wei, arXiv:cond-mat/0403409), while its gaps are usually too narrow, and its spin splittings have had only one test against measurement (Sakano et al., arXiv:1205.3005)."}, "notes": ["The bands, and so the gap, were made self-consistent with spin–orbit coupling, with no atom moved.", "The crystal has an inversion, which with time reversal keeps every level twofold, so no band's spins are split.", "Coordinates of k are in the reciprocal axes of the conventional cell.", "The remaining notes are on the crystal's structure and ground state.", "The gap in r²SCAN+rVV10 is typically 20 to 30% too narrow, by our tests."], "values": {"r²SCAN_gap_without_the_coupling_eV": 1.64, "r²SCAN_gap_with_the_coupling_eV": 1.64, "valence_top_at": "zone-boundary point k = (0, 1, 0)", "conduction_bottom_at": "near k = (0, 1, 0.29)", "valence_spin_splitting_meV": 0, "valence_spin_splitting_coefficient_α_eV_Å": 0, "conduction_spin_splitting_meV": 0, "conduction_spin_splitting_coefficient_α_eV_Å": 0}, "structure": {"cell": {"a": 7.075, "b": 13.072, "c": 6.672}, "sites": [["K", "8j", 0.1538, 0.3537, 0], ["Sn", "4a", 0, 0, 0.25], ["P", "8j", 0.1885, 0.1044, 0]], "relaxed_in": "r²SCAN+rVV10", "starting_structure": "a calculated one, made by putting other elements into a structure from the Materials Project or the Crystallography Open Database and relaxing it with the learned potential PET-OMat"}, "ground_state": {"method": "r²SCAN+rVV10", "program": "dft", "energy_above_hull_meV_per_atom": 37, "magnetic_order": "none"}, "notes_on_the_results": {"notes": ["Without the coupling, neither edge is a threefold level that lies clear of the other bands, so no split-off energy is given."]}, "run_times": {"this_property": ["r²SCAN single point, 2 runs (10 atoms): 11 s (32 k-points) and 14 s (128 k-points) on 4 vCPUs (Intel Xeon).", "r²SCAN single point with band energies, 2 runs (10 atoms, 32 k-points): 9 s (bands at 10 k-points) and 17 s (bands at 58 k-points) on 4 vCPUs (Intel Xeon 6975P-C).", "r²SCAN+SOC single point with band energies (10 atoms, 32 k-points, with a search for the band edges over many further k-points): 13 s on 16 vCPUs (Intel Xeon).", "Together these used 6.9 vCPU-minutes."]}}